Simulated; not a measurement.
{"material": "amorphous Hf₅₆Si₃₂Ta₁₂ oxide", "family": "amorphous high-κ oxides", "design": {"base": "Hf", "second": "Si", "second_percent": 32, "third": "Ta", "third_percent": 12, "fourth": null, "fourth_percent": 0, "nitrogen": 0}, "nominal_atomic_percent": {"Hf": 18.3, "O": 67.32, "Si": 10.46, "Ta": 3.92}, "method": "One cell of this glass, which learned potentials quenched from the melt and DFT then relaxed. One cell's values scatter about the glass's. Springs kept the hot anions from pairing. So fast a quench leaves more disorder than a real glass has, and the composition may really crystallise or unmix. VASP then calculated the cells in r²SCAN+rVV10 at one k-point, without spin. A cell counts as relaxed if no force is over 0.15 eV/Å. A learned potential proposes how the ions follow a strain or a field, and directions in which it slides are pinned. That can leave one cell's modulus a fifth too high. The moduli are Voigt's averages, an upper bound. Neighbours are counted within 1.32 times the cation's usual distance to its three nearest anions, and their means are over the cations. The mean bond length averages each kind of bond's median. The formation energy is from the elements' crystals and molecules, whose runs had their own cutoff and k-meshes, with no correction. The electrons' responses are plain r²SCAN's. The spectrum is of independent electrons on a finer mesh, with the empty bands raised by HSE06's shift. Tauc's line is fitted where α is 30,000 to 200,000 per cm, and no gap is given where it ends well below the cells' lowest transitions. The index is at 633 nm, from ε∞ in a finite field, with that spectrum's dispersion.", "check_against_measurements": {"summary": "Against measurements on dense films and bulk glasses of oxides and oxynitrides, this method's mean error, and its root-mean-square error in a change, were: density 1% low and 5% (45 cases); Young's modulus 18% low and 21% (29 cases); index 1% high and 3% (34 cases); dielectric constant κ 3% low and 37% (76 cases); Tauc gap 13% low and 23% (31 cases, and 1 with no value). Over amorphous materials of all sorts, they were 1% high and 2% for 50 bond lengths, and 1% high and 13% for 53 coordination numbers. No formation energy or thermal conductivity was compared.", "properties": {"density": {"bar": "met", "least_change_taken_as_resolved": "12%"}, "Young's modulus": {"bar": "missed, with an error in a change of 21% (23% among films), against a bar of 11% and 64% for predicting no change", "least_change_taken_as_resolved": "26%"}, "refractive index": {"bar": "missed, with an error in a change of 4.1% among films, against a bar of 3.5% and 19% for predicting no change", "least_change_taken_as_resolved": "7%"}, "dielectric constant κ": {"bar": "missed, with an error in a change of 37% (45% among films), against a bar of 15% and 90% for predicting no change", "least_change_taken_as_resolved": "57%"}, "Tauc gap": {"bar": "missed, with an error in a change of 23%, against a bar of 9% and 39% for predicting no change", "least_change_taken_as_resolved": "26%"}, "mean bond length": {"bar": "missed, with an error in a change of 2.7% among films, against a bar of 2% and 22% for predicting no change", "least_change_taken_as_resolved": "4%"}, "mean coordination number": {"bar": "missed, with an error in a change of 13% (15% among films), against a bar of 10% and 69% for predicting no change", "least_change_taken_as_resolved": "17%"}}}, "atoms_in_the_cell": {"Hf": 18, "O": 68, "Si": 11, "Ta": 4}, "density_g_per_cm3": 6.707, "youngs_modulus_gpa": 91.757, "mean_coordination": 5.242, "mean_bond_length_angstrom": 1.962, "formation_energy_ev_per_atom": -3.341, "static_dielectric_constant": 11.665, "refractive_index": 1.888, "tauc_gap_ev": 5.151, "bulk_modulus_gpa": 63.186, "shear_modulus_gpa": 36.47, "electronic_dielectric_constant": 3.471, "hse06_gap_between_levels_at_gamma_ev": 4.909, "failures": [], "structure_from_the_learned_potential": {"cubic_cell_side_angstrom": 11.026, "positions_angstrom": {"Hf": [[7.392, 0.702, 8.383], [6.848, 9.369, 2.857], [9.086, 3.283, 4.191], [5.482, 9.085, 6.569], [3.862, 1.616, 6.073], [8.436, 2.622, 0.593], [6.703, 7.193, 0.456], [3.691, 6.001, 2.394], [5.562, 4.375, 5.092], [3.019, 6.602, 6.666], [8.129, 10.498, 0.307], [5.738, 1.46, 2.755], [0.542, 1.088, 4.826], [10.343, 7.629, 0.84], [0.892, 4.407, 1.378], [3.816, 9.413, 4.107], [8.431, 8.161, 8.578], [10.18, 9.523, 3.62]], "O": [[9.265, 1.008, 8.064], [2.968, 1.443, 7.821], [5.27, 4.878, 2.873], [5.301, 4.909, 8.788], [10.569, 5.738, 9.129], [0.167, 3.232, 4.416], [8.677, 7.631, 10.741], [4.406, 1.964, 1.374], [0.607, 0.875, 9.167], [4.627, 6.687, 0.584], [9.682, 7.705, 4.341], [7.292, 8.564, 7.047], [9.489, 1.442, 5.214], [0.9, 7.64, 10.562], [0.862, 4.044, 10.492], [1.014, 7.209, 6.711], [2.792, 10.285, 9.13], [0.84, 5.845, 4.548], [9.244, 3.822, 10.35], [2.659, 1.556, 10.457], [5.146, 10.552, 2.957], [4.818, 3.249, 6.895], [4.924, 7.15, 7.41], [6.862, 2.622, 8.207], [7.497, 1.237, 10.442], [6.615, 9.225, 0.704], [10.566, 5.861, 1.55], [8.301, 10.254, 4.226], [5.82, 8.824, 4.606], [7.414, 1.835, 4.163], [2.773, 8.898, 0.803], [3.438, 7.697, 3.198], [9.652, 7.07, 7.26], [9.444, 4.923, 5.38], [9.753, 1.018, 0.579], [6.759, 3.021, 1.744], [4.452, 8.484, 9.841], [3.856, 5.427, 5.037], [0.326, 10.149, 5.036], [4.301, 10.786, 5.663], [2.457, 6.936, 8.777], [7.338, 5.336, 1.057], [0.554, 8.67, 2.246], [0.541, 1.357, 6.713], [10.428, 8.796, 8.864], [2.375, 4.48, 2.919], [4.813, 0.105, 10.608], [7.161, 0.304, 6.349], [6.991, 6.756, 9.072], [2.062, 4.681, 6.575], [5.391, 10.401, 8.221], [2.357, 2.179, 4.911], [9.391, 3.292, 2.279], [4.838, 2.646, 9.778], [0.85, 2.409, 1.632], [7.303, 0.365, 1.937], [3.454, 8.38, 5.879], [4.977, 2.513, 4.427], [1.012, 10.833, 0.841], [10.695, 0.489, 2.953], [6.764, 7.444, 2.416], [10.692, 3.23, 8.246], [7.946, 9.961, 9.373], [2.355, 5.921, 0.82], [9.126, 9.258, 1.766], [2.383, 10.384, 3.065], [6.559, 5.364, 6.55], [7.373, 4.491, 3.862]], "Si": [[2.21, 0.8, 9.099], [1.742, 9.716, 1.753], [10.735, 1.616, 8.036], [8.061, 0.632, 5.063], [0.109, 1.015, 1.46], [6.056, 6.069, 7.928], [4.212, 1.613, 10.862], [10.6, 4.164, 9.548], [6.771, 4.556, 2.322], [4.385, 10.06, 9.473], [5.452, 3.328, 8.452]], "Ta": [[2.995, 7.426, 10.668], [1.783, 4.201, 4.801], [10.347, 6.506, 5.562], [0.402, 7.294, 8.568]]}}, "structure_relaxed_by_dft": {"cubic_cell_side_angstrom": 10.971, "positions_angstrom": {"Hf": [[7.406, 0.74, 8.306], [6.851, 9.288, 2.795], [9.006, 3.294, 4.164], [5.532, 9.062, 6.474], [3.868, 1.599, 5.991], [8.367, 2.703, 0.479], [6.591, 7.2, 0.32], [3.57, 5.963, 2.308], [5.511, 4.381, 5.003], [2.996, 6.657, 6.66], [8.151, 10.478, 0.303], [5.7, 1.453, 2.681], [0.568, 1.128, 4.594], [10.299, 7.589, 0.875], [0.466, 4.124, 1.91], [3.806, 9.365, 4.041], [8.436, 8.149, 8.533], [10.139, 9.39, 3.696]], "O": [[9.243, 1.203, 7.93], [3.01, 1.262, 7.725], [5.197, 4.882, 2.837], [5.215, 4.936, 8.7], [10.888, 5.639, 9.35], [0.16, 3.335, 4.18], [8.677, 7.626, 10.636], [4.334, 1.981, 1.335], [0.637, 0.559, 8.818], [4.595, 6.592, 0.581], [9.551, 7.645, 4.548], [7.346, 8.506, 6.95], [9.462, 1.461, 5.086], [0.897, 7.818, 10.51], [0.479, 3.73, 0.014], [0.987, 7.231, 6.694], [2.904, 10.039, 9.077], [0.784, 5.824, 4.584], [9.008, 3.878, 10.058], [2.553, 1.373, 10.349], [5.133, 10.484, 2.877], [4.705, 3.275, 6.821], [4.932, 7.177, 7.335], [6.695, 2.594, 8.167], [7.477, 1.268, 10.37], [6.638, 9.216, 0.655], [10.444, 5.896, 1.731], [8.255, 10.177, 4.205], [5.8, 8.728, 4.518], [7.365, 1.841, 4.098], [2.856, 8.935, 0.855], [3.372, 7.649, 3.177], [9.644, 6.767, 7.474], [9.368, 4.794, 5.462], [9.737, 1.126, 0.531], [6.741, 3.031, 1.711], [4.674, 8.402, 9.919], [3.747, 5.367, 5.027], [0.332, 10.173, 5.042], [4.377, 10.739, 5.565], [2.501, 7.008, 8.725], [7.248, 5.318, 0.933], [0.583, 8.577, 2.323], [0.543, 1.626, 6.477], [10.39, 8.813, 8.665], [2.274, 4.497, 2.928], [4.839, 0.156, 10.52], [7.146, 0.313, 6.286], [6.964, 6.735, 9.004], [1.994, 4.742, 6.639], [5.474, 10.318, 8.175], [2.371, 2.25, 4.845], [9.437, 3.352, 2.2], [4.62, 2.714, 9.708], [0.978, 2.109, 2.017], [7.298, 0.381, 1.907], [3.432, 8.399, 5.829], [4.973, 2.512, 4.366], [0.892, 10.649, 0.807], [10.457, 0.343, 2.913], [6.718, 7.387, 2.31], [10.968, 3.147, 8.447], [7.991, 9.979, 9.301], [2.265, 6.061, 0.764], [9.081, 9.156, 1.81], [2.327, 10.408, 3.073], [6.512, 5.351, 6.466], [7.34, 4.513, 3.773]], "Si": [[2.23, 0.575, 8.968], [1.728, 9.646, 1.773], [10.788, 1.628, 7.895], [8.037, 0.635, 4.985], [0.075, 0.909, 1.486], [6.032, 6.063, 7.852], [4.096, 1.604, 10.773], [10.574, 4.086, 9.685], [6.693, 4.597, 2.242], [4.514, 9.951, 9.454], [5.303, 3.344, 8.391]], "Ta": [[2.983, 7.454, 10.635], [1.829, 4.223, 4.864], [10.274, 6.397, 5.676], [0.435, 7.28, 8.584]]}}, "run_times": ["melt and quench on the learned potential PET-MAD-S 1.6 (with VASP's single points, to correct its pressure), 6 runs (98 to 104 atoms): 3,884 to 8,571 s each on 4 vCPUs (AMD EPYC, Intel Xeon).", "r²SCAN+rVV10 relaxation in VASP, 6 runs (98 to 104 atoms): 307 to 2,239 s each on 16 vCPUs (AMD EPYC, Intel Xeon).", "r²SCAN response to a field in VASP, 4 runs (98 to 101 atoms): 1,579 to 2,528 s each on 16 vCPUs (AMD EPYC).", "r²SCAN+rVV10 force constants in VASP, 4 runs (98 to 101 atoms): 496 to 871 s each on 16 vCPUs (AMD EPYC).", "r²SCAN+rVV10 elastic constants in VASP, 6 runs (98 to 104 atoms): 461 to 1,618 s each on 16 vCPUs (AMD EPYC, Intel Xeon).", "HSE06 levels in VASP, 4 runs (98 to 101 atoms): 136 to 263 s each on 16 vCPUs (AMD EPYC).", "r²SCAN optical spectrum in VASP, 4 runs (98 to 101 atoms): 369 to 816 s each on 16 vCPUs (AMD EPYC, Intel Xeon).", "r²SCAN response to a field in VASP (again, by damped steps, as the Born charges had missed their sum rule) (98 atoms): 3,260 s on 16 vCPUs (AMD EPYC)."]}